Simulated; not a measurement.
{"formula": "Ca2NpS4", "space_group": "Pbam", "property": "Mössbauer parameters", "of": {"nucleus": "237Np"}, "method": {"name": "r²SCAN", "program": "dft", "known_error": "In our tests its isomer shifts missed 6 measured ones by 6 mm/s on average, of a range of 92."}, "notes": ["The parameters are for atoms at rest. They are calculated with harder PAW data than usual. Velocities are for the γ ray of 59.54 keV. The coupling is eQVzz, for the ground level's tabulated quadrupole moment Q of +3886 mb (Stone, IAEA, INDC(NDS)-0833, 2021).", "The isomer shift is against NpAl₂, from the density at the nucleus by a straight line that is fitted to the measured shifts of 6 sites. So few sites, of which only one is in a metal, make the known error itself unsure. The one of Np(VI) was missed by 16 mm/s when it was left out of the fit. We haven't compared this nucleus's calculated couplings with measured ones.", "Spin–orbit coupling is left out, which can move the gradients at and beside Np. In our tests it moved some heavy elements' by next to nothing, and Bi's in Bi₂Se₃ by over half.", "The gradients are those of the magnetic state, whose order, uneven filling of the orbitals or slight distortion can give a site a gradient or an asymmetry that the structure's symmetry forbids.", "The remaining notes are on the crystal's structure and ground state.", "A partly filled 5f shell has several states in r²SCAN, and a calculation can end in one that is up to 0.1 eV per atom above the lowest, with another gap and another ranking of the magnetic orders.", "The ground state's moments on neptunium are the spins alone, without the orbital moments that spin–orbit coupling brings. The real moments on neptunium, and their order, may be quite different, or they may vanish.", "r²SCAN puts the filled 5f levels of neptunium too high and the empty ones too low, so the real gap may be much wider than r²SCAN's.", "r²SCAN can choose the wrong magnetic order, or give one to a crystal that really has none."], "caution": "The crystal's structure or ground state is in some doubt; see the notes after the results.", "values": {"sites": {"Np": {"isomer_shift_mm_per_s": -4, "quadrupole_coupling_mm_per_s": null}}}, "structure": {"cell": {"a": 7.033, "b": 11.957, "c": 4.062}, "sites": [["Ca", "4g", 0.0874, 0.3164, 0], ["Np", "2b", 0, 0, 0.5], ["S", "4g", 0.2476, 0.045, 0], ["S", "4h", 0.13, 0.7912, 0.5]], "relaxed_in": "r²SCAN", "starting_structure": "a calculated one from the Alexandria database"}, "ground_state": {"method": "r²SCAN", "program": "dft", "energy_above_hull_meV_per_atom": 53, "magnetic_order": "ferromagnetic", "kind_of_order_is_decided_in_this_method": false}, "notes_on_the_results": {"notes": ["At Np the calculation gives a quadrupole coupling eQVzz of −17.11 mm/s, from Vzz = −8.74 along b and η = 0.08, with Vzz in 10²¹ V/m².", "No quadrupole coupling is given as a value, since the f shell may be partly filled, and this calculation can't be relied on for which of its orbitals are filled.", "No hyperfine field is given, since at Np it usually comes mostly from the 5f electrons' orbital moment, which needs spin–orbit coupling.", "The remaining notes are on the crystal's structure and ground state.", "The magnetic order is undecided, since the lowest states are too close to rank with confidence.", "The gap depends on the order: in r²SCAN and on the same k-points, another state, with opposed spins and no net moment, has a gap that is 0.12 eV wider."]}, "run_times": {"this_property": ["r²SCAN single point with electric field gradients (14 atoms, 112 k-points, spin-polarised, 800 eV cutoff): 85 s on 16 vCPUs (Intel Xeon)."]}}